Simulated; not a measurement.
{"formula": "C17H19MnO2", "space_group": "P-1", "property": "electric field gradients and quadrupole couplings", "method": {"name": "r²SCAN+rVV10", "program": "dft", "known_error": "In our tests on 74 crystals, 83 quadrupole couplings of various elements lay typically 10% from the measured ones, and within 25% four times in five, though small ones can be far off."}, "notes": ["The gradients are for atoms at rest. Vzz is the tensor's principal value of largest size. A coupling is the size of eQVzz/h, for the isotope's tabulated quadrupole moment Q (Stone, IAEA, INDC(NDS)-0833, 2021). A site's number counts its element's sites in the structure's order.", "Our tests had no ²H. Where water or a CH₃, NH₃ or NH₄ group turns, a measured coupling is an average, and can be far smaller.", "The remaining notes are on the crystal's structure and ground state.", "In a crystal of molecules, the gap in r²SCAN+rVV10 was typically 35 to 45% narrower than by G₀W₀ in our tests."], "values": {"sites": {"Mn": {"Vzz_1e21_V_per_m2": -4.69, "asymmetry": 0.14, "Vzz_axis": "at 61° to its shortest bond (to C)", "isotope": "55Mn", "quadrupole_coupling_size_MHz": 37.5, "highest_NQR_line_MHz": 11.2}, "H1": {"Vzz_1e21_V_per_m2": 2.73, "asymmetry": 0.02, "isotope": "2H", "quadrupole_coupling_size_MHz": 0.189, "highest_NQR_line_MHz": 0.142}, "H2": {"Vzz_1e21_V_per_m2": 2.72, "asymmetry": 0.02, "isotope": "2H", "quadrupole_coupling_size_MHz": 0.188, "highest_NQR_line_MHz": 0.142}, "H3": {"Vzz_1e21_V_per_m2": 2.97, "asymmetry": 0.05, "isotope": "2H", "quadrupole_coupling_size_MHz": 0.205, "highest_NQR_line_MHz": 0.156}, "H4": {"Vzz_1e21_V_per_m2": 2.72, "asymmetry": 0.01, "isotope": "2H", "quadrupole_coupling_size_MHz": 0.188, "highest_NQR_line_MHz": 0.142}, "H5": {"Vzz_1e21_V_per_m2": 3.01, "asymmetry": 0.06, "isotope": "2H", "quadrupole_coupling_size_MHz": 0.208, "highest_NQR_line_MHz": 0.159}, "H6": {"Vzz_1e21_V_per_m2": 2.72, "asymmetry": 0.02, "isotope": "2H", "quadrupole_coupling_size_MHz": 0.188, "highest_NQR_line_MHz": 0.142}, "H7": {"Vzz_1e21_V_per_m2": 2.73, "asymmetry": 0.02, "isotope": "2H", "quadrupole_coupling_size_MHz": 0.188, "highest_NQR_line_MHz": 0.142}, "H8": {"Vzz_1e21_V_per_m2": 2.97, "asymmetry": 0.04, "isotope": "2H", "quadrupole_coupling_size_MHz": 0.205, "highest_NQR_line_MHz": 0.156}, "H9": {"Vzz_1e21_V_per_m2": 2.73, "asymmetry": 0.01, "isotope": "2H", "quadrupole_coupling_size_MHz": 0.189, "highest_NQR_line_MHz": 0.142}, "H10": {"Vzz_1e21_V_per_m2": 2.77, "asymmetry": 0.02, "isotope": "2H", "quadrupole_coupling_size_MHz": 0.192, "highest_NQR_line_MHz": 0.144}, "H11": {"Vzz_1e21_V_per_m2": 2.73, "asymmetry": 0.02, "isotope": "2H", "quadrupole_coupling_size_MHz": 0.188, "highest_NQR_line_MHz": 0.142}, "H12": {"Vzz_1e21_V_per_m2": 2.89, "asymmetry": 0.06, "isotope": "2H", "quadrupole_coupling_size_MHz": 0.199, "highest_NQR_line_MHz": 0.152}, "H13": {"Vzz_1e21_V_per_m2": 2.77, "asymmetry": 0.02, "isotope": "2H", "quadrupole_coupling_size_MHz": 0.192, "highest_NQR_line_MHz": 0.145}, "H14": {"Vzz_1e21_V_per_m2": 2.75, "asymmetry": 0.02, "isotope": "2H", "quadrupole_coupling_size_MHz": 0.19, "highest_NQR_line_MHz": 0.144}, "H15": {"Vzz_1e21_V_per_m2": 2.72, "asymmetry": 0.01, "isotope": "2H", "quadrupole_coupling_size_MHz": 0.188, "highest_NQR_line_MHz": 0.142}, "H16": {"Vzz_1e21_V_per_m2": 2.76, "asymmetry": 0.01, "isotope": "2H", "quadrupole_coupling_size_MHz": 0.19, "highest_NQR_line_MHz": 0.144}, "H17": {"Vzz_1e21_V_per_m2": 2.72, "asymmetry": 0.02, "isotope": "2H", "quadrupole_coupling_size_MHz": 0.188, "highest_NQR_line_MHz": 0.142}, "H18": {"Vzz_1e21_V_per_m2": 2.9, "asymmetry": 0.05, "isotope": "2H", "quadrupole_coupling_size_MHz": 0.201, "highest_NQR_line_MHz": 0.153}, "H19": {"Vzz_1e21_V_per_m2": 2.8, "asymmetry": 0.01, "isotope": "2H", "quadrupole_coupling_size_MHz": 0.193, "highest_NQR_line_MHz": 0.146}, "C1": {"Vzz_1e21_V_per_m2": -6.12, "asymmetry": 0.12}, "C2": {"Vzz_1e21_V_per_m2": 2.09, "asymmetry": 0.25}, "C3": {"Vzz_1e21_V_per_m2": 2.55, "asymmetry": 0.14}, "C4": {"Vzz_1e21_V_per_m2": 0.56, "asymmetry": 0.7}, "C5": {"Vzz_1e21_V_per_m2": 0.54, "asymmetry": 0.79}, "C6": {"Vzz_1e21_V_per_m2": -6.14, "asymmetry": 0.09}, "C7": {"Vzz_1e21_V_per_m2": 6.75, "asymmetry": 0.27}, "C8": {"Vzz_1e21_V_per_m2": 2.58, "asymmetry": 0.14}, "C9": {"Vzz_1e21_V_per_m2": 0.71, "asymmetry": 0.77}, "C10": {"Vzz_1e21_V_per_m2": 2.28, "asymmetry": 0.34}, "C11": {"Vzz_1e21_V_per_m2": -0.21, "asymmetry": 0.33}, "C12": {"Vzz_1e21_V_per_m2": 2.32, "asymmetry": 0.3}, "C13": {"Vzz_1e21_V_per_m2": 0.68, "asymmetry": 0.61}, "C14": {"Vzz_1e21_V_per_m2": 0.67, "asymmetry": 0.66}, "C15": {"Vzz_1e21_V_per_m2": -0.74, "asymmetry": 0.52}, "C16": {"Vzz_1e21_V_per_m2": -0.4, "asymmetry": 0.34}, "C17": {"Vzz_1e21_V_per_m2": 0.128, "asymmetry": 0.43}, "O1": {"Vzz_1e21_V_per_m2": -1.25, "asymmetry": 0.27, "isotope": "17O", "quadrupole_coupling_size_MHz": 0.775, "highest_NQR_line_MHz": 0.229}, "O2": {"Vzz_1e21_V_per_m2": -1.13, "asymmetry": 0.31, "isotope": "17O", "quadrupole_coupling_size_MHz": 0.697, "highest_NQR_line_MHz": 0.205}}}, "structure": {"cell": {"a": 6.644, "b": 9.38, "c": 12.054, "alpha": 104.13, "beta": 102.88, "gamma": 104.85}, "sites": [["Mn", "2i", 0.1014, 0.1086, 0.2874], ["H", "2i", -0.0122, 0.3098, 0.054], ["H", "2i", 0.0191, 0.614, 0.7354], ["H", "2i", 0.0395, 0.2007, 0.8814], ["H", "2i", 0.027, 0.5105, 0.1102], ["H", "2i", 0.0996, 0.176, 0.665], ["H", "2i", 0.2081, 0.6601, 0.3254], ["H", "2i", 0.2302, 0.4832, 0.6911], ["H", "2i", 0.2654, 0.0307, 0.5018], ["H", "2i", 0.2963, 0.4636, 0.0004], ["H", "2i", 0.314, 0.5731, 0.4279], ["H", "2i", 0.3207, 0.2202, 0.0449], ["H", "2i", 0.3637, 0.9864, 0.1513], ["H", "2i", 0.3581, 0.5103, 0.5815], ["H", "2i", 0.3701, 0.351, 0.8377], ["H", "2i", 0.4009, 0.7095, 0.1681], ["H", "2i", 0.3862, 0.2712, 0.6266], ["H", "2i", 0.417, 0.6408, 0.9089], ["H", "2i", 0.4478, 0.8672, 0.6094], ["H", "2i", 0.4592, 0.7555, 0.7513], ["C", "2i", 0.0062, 0.2121, 0.3946], ["C", "2i", 0.0456, 0.885, 0.3181], ["C", "2i", 0.0783, 0.8721, 0.2042], ["C", "2i", 0.1025, 0.4207, 0.1181], ["C", "2i", 0.1386, 0.413, 0.2473], ["C", "2i", 0.1355, 0.9138, 0.8239], ["C", "2i", 0.2402, 0.2889, 0.2601], ["C", "2i", 0.2385, 0.9948, 0.406], ["C", "2i", 0.289, 0.574, 0.3354], ["C", "2i", 0.2923, 0.9713, 0.2216], ["C", "2i", 0.3218, 0.4599, 0.0925], ["C", "2i", 0.3913, 0.0474, 0.3469], ["C", "2i", 0.3889, 0.5087, 0.6741], ["C", "2i", 0.4243, 0.3349, 0.1082], ["C", "2i", 0.46, 0.3298, 0.2383], ["C", "2i", 0.4725, 0.6195, 0.1805], ["C", "2i", 0.5074, 0.6151, 0.3095], ["O", "2i", 0.0614, 0.7203, 0.5365], ["O", "2i", 0.2907, 0.9274, 0.8982]], "relaxed_in": "r²SCAN+rVV10", "starting_structure": "a measured one from the Crystallography Open Database"}, "ground_state": {"method": "r²SCAN+rVV10", "program": "dft", "energy_above_hull_meV_per_atom": 194, "magnetic_order": "none"}, "notes_on_the_results": {"notes": ["By Löwdin's projections, Mn's d orbitals hold 5.92 electrons, and dxy + dx²−y² − (dxz + dyz)/2 − dz² is −0.22, with z along the axis of Vzz. These counts move charge from anions to cations, so they compare only between sites with like neighbours, and to about 0.03 electron. A positive imbalance makes Vzz more positive, but uneven p orbitals, which aren't counted, often outweigh it."]}, "run_times": {"this_property": ["r²SCAN+rVV10 single point with electric field gradients (78 atoms, 72 k-points): 53 s on 16 vCPUs (Intel Xeon).", "r²SCAN+rVV10 single point (78 atoms, 72 k-points): 43 s on 16 vCPUs (AMD EPYC).", "Together these used 26 vCPU-minutes."]}}